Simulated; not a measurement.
{"formula": "V12Al3Sn", "space_group": "Pmmm", "property": "magnetic moments under pressure", "method": {"name": "r²SCAN, from cells of slightly less and more volume with the shape and atoms relaxed, at 0 K", "program": "dft", "known_error": "In our tests of r²SCAN on three strongly magnetic metals, the net moment's fall with pressure was within 12% of the measured one in two of them, but three times too small in YFe₂, and in 29 crystals whose d ln m/d ln V was 1 or more, another meta-GGA found no magnetic order in half, and typically differed by a factor of two in the rest."}, "notes": ["The values leave out spin–orbit coupling.", "The remaining notes are on the crystal's structure and ground state.", "r²SCAN can give a metal moments that are too large, or that the real one lacks, and can choose the wrong order."], "caution": "The crystal's structure or ground state is in some doubt; see the notes after the results.", "structure": {"cell": {"a": 4.873, "b": 4.867, "c": 9.644}, "sites": [["V", "2i", 0.2603, 0, 0], ["V", "2j", 0.2401, 0, 0.5], ["V", "2r", 0, 0.5, 0.1248], ["V", "2r", 0, 0.5, 0.3687], ["V", "4v", 0.5, 0.2397, 0.2419], ["Al", "1f", 0.5, 0.5, 0], ["Al", "2q", 0, 0, 0.2494], ["Sn", "1h", 0.5, 0.5, 0.5]], "relaxed_in": "r²SCAN", "starting_structure": "a calculated one from the Alexandria database"}, "values": {"log_moment_slope_with_log_volume": 8.43, "hydrostatic_bulk_modulus_GPa": 123}, "ground_state": {"method": "r²SCAN", "program": "dft", "energy_above_hull_meV_per_atom": 86, "magnetic_order": "antiferromagnetic"}, "notes_on_the_results": {"notes": ["With 2% less and more volume (steps of 0.02 in ln V), and the shape and atoms relaxed, in the same magnetic order, the pressure changes by +2.50 and −2.40 GPa, which is a bulk modulus of 123 GPa. Each 1% of volume changes a by 0.26%, b by 0.37% and c by 0.37%.", "The integral of the spin density's size, which is 0.73 μB per atom, changes by −19.36% when squeezed and by +14.34% when stretched, so d ln m/d ln V is 8.43.", "The remaining notes are on the crystal's structure and ground state.", "In its magnetic order, a distortion shifts atoms by up to 0.02 Å, which is averaged out in the structure that is given."]}, "run_times": {"this_property": ["r²SCAN relaxation in a fixed cell, 6 runs (32 atoms, 192 k-points, spin-polarised): from 3.4 min (2 steps) to 11 min (5 steps) on 16 vCPUs (Intel Xeon), summing to 44 min."]}}